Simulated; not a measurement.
{"series": "AlBr2I* → AlBrI* + Br*, on the clean faces of conductors", "what_changes": "the face", "about": "These values are gathered from the members' own records, and the series may have further members that aren't given here. A pair of members is compared in the methods that have both. The methods disagree on it if two put it in opposite orders, each by more than any stated margin, and it's otherwise too close to tell if one is within that margin. Signs are counted likewise. A percentage is null where the mean size is within the margin. Agreement between methods doesn't show that they're right.", "quantities": [{"quantity": "the reaction's energy, in eV", "methods_and_checks": ["Plane-wave PAW DFT. rev-vdW-DF2 made the structures and vibrations, from starts that learned potentials proposed, and r²SCAN+rVV10, optB88-vdW and RPBE are single points on those structures. optB88-vdW is close kin to rev-vdW-DF2, so their agreement shows little, and RPBE has no dispersion, so it binds large fragments too weakly. A star marks what is adsorbed. Each fragment is alone in its cell on a clean face, where a film that grows is crowded and rough. Energies are electronic, with no zero-point energy unless they say so. Against 9 binding energies of H, O and small molecules on Ru, Rh and Ir, derived from measurements, the mean absolute error was 0.33 eV (29% of the mean size) in rev-vdW-DF2, 0.49 (43%) in r²SCAN+rVV10, 0.33 (29%) in optB88-vdW and 0.29 (25%) in RPBE. In rev-vdW-DF2, all of them were too strong. RPBE's error is mostly that of NH₃ and two alkanes, which it binds too weakly or not at all. In rev-vdW-DF2, 7 differences between them of over 0.2 eV (0.61 on average) were 25% off, and 100% had the right sign. So rev-vdW-DF2 missed our pass mark (0.2 eV and 25%, with differences under 50% off and 85% right in sign). Trends between faces are barely tested. No measured case had a halogen, a precursor or a large ligand, or was on Mo or a compound. In all 26 whole reactions that were checked against tabulated enthalpies (of metal halides, carbonyls and RuO₄), all four methods put the way from the gaseous precursor to the film too far uphill, by a mean 1.6 to 1.9 eV a molecule (47% to 57% of the mean size). Their spread doesn't show this error, and how it's shared among the steps is unknown."], "members": [{"member": "Al₃Sc(111)", "rev-vdW-DF2": -0.08, "r²SCAN+rVV10": -0.09, "optB88-vdW": -0.07, "RPBE": -0.12}, {"member": "Al₃Ta(110)", "rev-vdW-DF2": 0.34, "r²SCAN+rVV10": 0.39, "optB88-vdW": 0.33, "RPBE": 0.22}, {"member": "Al₃Ti(110)", "rev-vdW-DF2": 0.05, "r²SCAN+rVV10": 0.05, "optB88-vdW": 0.07, "RPBE": -0.04}, {"member": "D0₂₃-ZrAl₃(110)", "rev-vdW-DF2": -0.12, "r²SCAN+rVV10": -0.11, "optB88-vdW": -0.12, "RPBE": -0.22}, {"member": "γ-TiAl(110)", "rev-vdW-DF2": 0.02, "r²SCAN+rVV10": 0.04, "optB88-vdW": 0.02, "RPBE": -0.05}], "agreement": {"margin": 0.05, "all methods but RPBE": {"on_each_member's_sign": {"agree": 3, "disagree": 0, "too_close_to_tell": 2}, "on_each_pair's_order": {"agree": 8, "disagree": 0, "too_close_to_tell": 2}}, "all methods": {"on_each_member's_sign": {"agree": 3, "disagree": 0, "too_close_to_tell": 2}, "on_each_pair's_order": {"agree": 8, "disagree": 0, "too_close_to_tell": 2}}, "r²SCAN+rVV10 against rev-vdW-DF2": {"on_each_member's_sign": {"agree": 3, "disagree": 0, "too_close_to_tell": 2}, "on_each_pair's_order": {"agree": 8, "disagree": 0, "too_close_to_tell": 2}, "mean_difference": 0.014, "mean_absolute_difference_as_percent_of_the_mean_size": 14.8, "mean_absolute_difference_in_changes_between_members_as_percent_of_their_mean_size": 13.3}, "optB88-vdW against rev-vdW-DF2": {"on_each_member's_sign": {"agree": 3, "disagree": 0, "too_close_to_tell": 2}, "on_each_pair's_order": {"agree": 8, "disagree": 0, "too_close_to_tell": 2}, "mean_difference": 0.004, "mean_absolute_difference_as_percent_of_the_mean_size": 6.6, "mean_absolute_difference_in_changes_between_members_as_percent_of_their_mean_size": 6.7}, "RPBE against rev-vdW-DF2": {"on_each_member's_sign": {"agree": 3, "disagree": 0, "too_close_to_tell": 2}, "on_each_pair's_order": {"agree": 8, "disagree": 0, "too_close_to_tell": 2}, "mean_difference": -0.084, "mean_absolute_difference_as_percent_of_the_mean_size": 68.9, "mean_absolute_difference_in_changes_between_members_as_percent_of_their_mean_size": 18.1}}}, {"quantity": "the barrier, as the rise from the reactants to the highest of them, the top and the products, in eV", "methods_and_checks": ["Plane-wave PAW DFT. rev-vdW-DF2 made the structures and vibrations, from starts that learned potentials proposed, and r²SCAN+rVV10, optB88-vdW and RPBE are single points on those structures. optB88-vdW is close kin to rev-vdW-DF2, so their agreement shows little, and RPBE has no dispersion, so it binds large fragments too weakly. A star marks what is adsorbed. Each fragment is alone in its cell on a clean face, where a film that grows is crowded and rough. Energies are electronic, with no zero-point energy unless they say so. Against 15 barriers of small molecules on Ru, Rh, Ir and NiAl, derived from measurements (three are those of functionals that match molecular beams, one of them RPBE), the mean absolute error was 0.41 eV (46% of the mean size) in rev-vdW-DF2, 0.50 (55%) in r²SCAN+rVV10, 0.35 (39%) in optB88-vdW and 0.16 (18%) in RPBE. On average rev-vdW-DF2 put the 7 from the gas 0.56 eV (77%) too low, the 5 splittings on the surface 0.29 eV (31%) too low and the 3 recombinations 0.28 eV (22%) too high. In rev-vdW-DF2, 29 differences between them of over 0.2 eV (0.87 on average) were 58% off, and 86% had the right sign. So rev-vdW-DF2 missed our pass mark (0.2 eV and 25%, with differences under 50% off and 85% right in sign). RPBE met it. Trends between faces are barely tested. No measured case had a halogen, a precursor or a large ligand, or was on Mo or a silicide. In all 26 whole reactions that were checked against tabulated enthalpies (of metal halides, carbonyls and RuO₄), all four methods put the way from the gaseous precursor to the film too far uphill, by a mean 1.6 to 1.9 eV a molecule (47% to 57% of the mean size). Their spread doesn't show this error, and how it's shared among the steps is unknown."], "members": [{"member": "Al₃Sc(111)", "rev-vdW-DF2": 0.23, "r²SCAN+rVV10": 0.32, "optB88-vdW": 0.21, "RPBE": 0.33}, {"member": "Al₃Ta(110)", "rev-vdW-DF2": 0.4, "r²SCAN+rVV10": 0.45, "optB88-vdW": 0.36, "RPBE": 0.29}, {"member": "Al₃Ti(110)", "rev-vdW-DF2": 0.09, "r²SCAN+rVV10": 0.1, "optB88-vdW": 0.1, "RPBE": 0.09}, {"member": "D0₂₃-ZrAl₃(110)", "rev-vdW-DF2": 0.02, "r²SCAN+rVV10": 0.04, "optB88-vdW": 0.02, "RPBE": 0.02}, {"member": "γ-TiAl(110)", "rev-vdW-DF2": 0.07, "r²SCAN+rVV10": 0.1, "optB88-vdW": 0.07, "RPBE": 0.08}], "agreement": {"margin": 0.05, "all methods but RPBE": {"on_each_member's_sign": {"agree": 4, "disagree": 0, "too_close_to_tell": 1}, "on_each_pair's_order": {"agree": 8, "disagree": 0, "too_close_to_tell": 2}}, "all methods": {"on_each_member's_sign": {"agree": 4, "disagree": 0, "too_close_to_tell": 1}, "on_each_pair's_order": {"agree": 7, "disagree": 0, "too_close_to_tell": 3}}, "r²SCAN+rVV10 against rev-vdW-DF2": {"on_each_member's_sign": {"agree": 4, "disagree": 0, "too_close_to_tell": 1}, "on_each_pair's_order": {"agree": 8, "disagree": 0, "too_close_to_tell": 2}, "mean_difference": 0.04, "mean_absolute_difference_as_percent_of_the_mean_size": 24.7, "mean_absolute_difference_in_changes_between_members_as_percent_of_their_mean_size": 20.7}, "optB88-vdW against rev-vdW-DF2": {"on_each_member's_sign": {"agree": 4, "disagree": 0, "too_close_to_tell": 1}, "on_each_pair's_order": {"agree": 8, "disagree": 0, "too_close_to_tell": 2}, "mean_difference": -0.01, "mean_absolute_difference_as_percent_of_the_mean_size": 8.6, "mean_absolute_difference_in_changes_between_members_as_percent_of_their_mean_size": 13.0}, "RPBE against rev-vdW-DF2": {"on_each_member's_sign": {"agree": 4, "disagree": 0, "too_close_to_tell": 1}, "on_each_pair's_order": {"agree": 7, "disagree": 0, "too_close_to_tell": 3}, "mean_difference": 0.0, "mean_absolute_difference_as_percent_of_the_mean_size": 27.2, "mean_absolute_difference_in_changes_between_members_as_percent_of_their_mean_size": 46.7}}}]}